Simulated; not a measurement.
{"formula": "Y2MgPdO6", "space_group": "R-3", "property": "Bader charges", "method": {"name": "r²SCAN, with Bader's analysis of the density", "program": "our DFT code", "known_error": "In our tests on over 100 crystals, our DFT code's and VASP's mean charges of an element differed by 0.01 e in the median, and by about 0.3 e at most, in perchlorates, where our DFT code's match a calculation with all the electrons."}, "notes": ["A Bader charge is not an oxidation state: in a salt it's usually smaller, and in an alloy it also counts how the atoms share the space.", "Our own script averages the atoms' charges, and gives any maximum of the density on a bond between two like atoms of a non-metal or metalloid to those atoms.", "The remaining notes are on the crystal's structure and ground state.", "In our tests on compounds of Rh, Ir, Pd, Pt or Au with oxygen or a halogen, the gap in r²SCAN was typically 30 to 50% narrower than HSE06's, which may itself be too wide."], "values": {"mean_charges_e": {"Y": 2.24, "Mg": 1.75, "Pd": 1.48, "O": -1.29}, "mean_basin_volumes_Å3": {"Y": 12.7, "Mg": 4.4, "Pd": 10.3, "O": 12.5}}, "structure": {"cell": {"a": 5.539, "c": 12.99}, "sites": [["Y", "6c", 0, 0, 0.2634], ["Mg", "3a", 0, 0, 0], ["Pd", "3b", 0, 0, 0.5], ["O", "18f", 0.0141, 0.4066, 0.2539]], "relaxed_in": "r²SCAN", "starting_structure": "a calculated one from the Alexandria database"}, "ground_state": {"method": "r²SCAN", "program": "our DFT code", "energy_above_hull_meV_per_atom": 79, "magnetic_order": "none"}, "notes_on_the_results": {"notes": ["The remaining notes are on the crystal's structure and ground state.", "Another structure of this formula, one from Alexandria in space group P2_1/c, lies 69 meV per atom below the crystal."]}, "run_times": {"this_property": ["Our DFT code, r²SCAN single point with Bader charges (10 atoms, 7×7×7 k-mesh): 21 s on 4 vCPUs (Intel Xeon)."]}}